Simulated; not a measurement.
{"formula": "Sr3NiGa10", "space_group": "Pmmm", "property": "relaxed structure and formation energy", "method": {"name": "r²SCAN", "program": "dft", "known_error": "On alloys and other crystals with few anions or none in our tests, it missed measured formation enthalpies by 0.05 eV per atom and volumes by 1.5% on average. Its competing phases and elements may have used any of our builds. Put on one zero, their energies agreed within 0.13 meV per atom in nine of ten, but about one magnetic run in fifty ended in another state."}, "notes": ["A learned potential took the relaxation's first steps, and DFT finished it. No distortion of lower symmetry was looked for, except any that an order of spins or orbitals brings, so the crystal may be unstable against one.", "The hull is built from a list of measured and predicted phases of these elements, in the same method. Most of those were relaxed by a learned potential and then loosely by DFT, which in a few left the potential's cell as it was.", "In our tests the cohesive energies of 22 transition metals missed by 0.4 eV per atom on average, and a compound carries its elements' errors in proportion.", "The states at the Fermi level are averaged over about 0.1 eV.", "A label such as Sr1 counts that element's sites, in the structure's order.", "The formation energy is relative to fcc Sr (ferromagnetic in r²SCAN, unlike the real metal; the moments lower that metal by about 8 meV per Sr atom), ferromagnetic fcc Ni and α-Ga.", "Our list of phases has no other structure of this formula, so none was compared."], "values": {"formation_energy_eV_per_atom": -0.481, "energy_above_hull_meV_per_atom": 34, "cohesive_energy_eV_per_atom": 3.23, "band_gap_eV": 0.0, "states_at_fermi_level_per_eV_per_atom": 0.39, "unenhanced_sommerfeld_coefficient_mJ_per_K2_per_mol_of_atoms": 0.92, "density_g_per_cm3": 5.72, "volume_Å3_per_atom": 21.13, "magnetic_order": "none", "dimensions_of_bonding": 3, "is_polar": false, "nearest_neighbours_Å": {"Ga–Ga": 2.48, "Ni–Ga": 2.51, "Sr–Ga": 3.28}, "neighbours": {"Sr1": "12 Ga (4 at 3.33 and 8 at 3.34 Å)", "Sr2": "14 Ga at 3.28 to 3.44 Å", "Ni": "8 Ga (4 at 2.51 and 4 at 2.55 Å) [cube]", "Ga1 and Ga5": "2 Ni at 2.51 to 2.55 Å, 7 Ga (3 at 2.54 to 2.66 and 4 at 3.09 Å) and 2 Sr at 3.36 to 3.40 Å", "Ga2 and Ga4": "3 Ga at 2.48 to 2.54 Å and 6 Sr at 3.33 to 3.44 Å", "Ga3": "5 Ga (1 at 2.50, 2 at 2.62 and 2 at 2.66 Å) and 4 Sr at 3.28 Å"}, "shortest_distances_of_other_pairs_Å": {"Sr–Ni": 3.86}, "lowest_mixture_of_other_formulas": [{"formula": "SrGa4", "space_group": "I4/mmm", "share_of_atoms": 0.446, "formation_energy_eV_per_atom": -0.479, "structure_is_from": "the Materials Project"}, {"formula": "SrGa2", "space_group": "P6/mmm", "share_of_atoms": 0.375, "formation_energy_eV_per_atom": -0.602, "structure_is_from": "the Materials Project"}, {"formula": "Ni2Ga3", "space_group": "P-3m1", "share_of_atoms": 0.179, "formation_energy_eV_per_atom": -0.426, "structure_is_from": "the Materials Project"}], "energy_above_that_mixture_meV_per_atom": 34}, "structure": {"cell": {"a": 4.316, "b": 4.417, "c": 15.52}, "sites": [["Sr", "1a", 0, 0, 0], ["Sr", "2s", 0.5, 0, 0.2515], ["Ni", "1d", 0.5, 0, 0.5], ["Ga", "2q", 0, 0, 0.4177], ["Ga", "2r", 0, 0.5, 0.1609], ["Ga", "2r", 0, 0.5, 0.322], ["Ga", "2t", 0.5, 0.5, 0.082], ["Ga", "2t", 0.5, 0.5, 0.4181]], "relaxed_in": "r²SCAN", "before_relaxation": {"source": "a calculated one, made by putting other elements into a structure from the Materials Project or the Crystallography Open Database and relaxing it with the learned potential PET-OMat", "space_group": "Pmmm", "cell": {"a": 4.364, "b": 4.419, "c": 15.854}, "sites": [["Sr", "1a", 0, 0, 0], ["Sr", "2s", 0.5, 0, 0.255], ["Ni", "1d", 0.5, 0, 0.5], ["Ga", "2q", 0, 0, 0.4183], ["Ga", "2r", 0, 0.5, 0.1609], ["Ga", "2r", 0, 0.5, 0.32], ["Ga", "2t", 0.5, 0.5, 0.081], ["Ga", "2t", 0.5, 0.5, 0.418]]}}, "notes_on_the_results": {"notes": ["No moments survive from a start with parallel spins."]}, "run_times": {"relaxation_and_ground_state": ["The learned potential PET-OMat, first guess at the structure, which DFT may not use (14 atoms): 10 s on 4 vCPUs (AMD EPYC).", "r²SCAN single point, 3 runs (14 atoms): from 20 s (112 k-points, light settings) to 37 s (112 k-points, spin-polarised, light settings) on 4 vCPUs (Intel Xeon), summing to 86 s.", "r²SCAN single point (14 atoms, 288 k-points): 17 s on 16 vCPUs (Intel Xeon).", "r²SCAN relaxation, 2 runs (14 atoms): 15 s (140 k-points, 6 steps) and 24 s (288 k-points, 4 steps) on 16 vCPUs (Intel Xeon).", "r²SCAN single point with band energies (14 atoms, 160 k-points, bands at 162 k-points): 10 s on 16 vCPUs (AMD EPYC).", "Together these used 24 vCPU-minutes."]}}